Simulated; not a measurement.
{"formula": "Au2Ga", "space_group": "Cmc2_1", "property": "Seebeck coefficient against doping and temperature", "of": {"carriers": "holes"}, "method": {"name": "Boltzmann equation at a constant relaxation time, on HSE06's bands with spin–orbit coupling, as our own script fitted them to its levels and r²SCAN's", "program": "The DFT code and BoltzTraP2 26.3.1", "known_error": "In our tests on five undoped semimetals at 300 K, it had the wrong sign in two, and missed the measured coefficients by 8 to 79 μV/K, while it gave another, Fe₂VAl, a false gap of about 1 eV. In later tests with the DFT code on ScAs and WSi₂, whose bands overlap by over 1 eV, it had the right signs, and missed their small coefficients by up to 7 μV/K. Our only test on a doped crystal whose bands overlap by over 0.1 eV in r²SCAN was Cu₃SbSe₄, which is really a semiconductor, and there it missed measured coefficients by up to 370 μV/K."}, "notes": ["Each mass is that of one parabolic band with as many holes and the same conductivity or Seebeck coefficient. Those are of the holes alone, and count the undoped crystal's own among them.", "The values without an axis are for grains of all orientations side by side.", "While one sign of carrier conducts, the coefficient depends on how the relaxation time changes with energy, and not on its length. The second set of values has scattering in proportion to the density of states, which in doped crystals missed measurements by more, nearly always falling short, and sometimes had the wrong sign. Among undoped semimetals it had the measured sign in CoSi, NbP, NbAs, TaAs and ScAs, but on r²SCAN's bands not in Fe₂VAl.", "Doping only moves the Fermi level in the static crystal's bands, which is crude at 10²¹ per cm³. Phonon drag and polarons are left out, and whether the crystal can be so doped or so heated isn't calculated.", "The remaining notes are on the crystal's structure and ground state.", "A real form can lie above another if it is made at high pressure or temperature. DFT can also misrank two forms, as r²SCAN puts rutile above anatase, and hcp Co above bcc."], "caution": "Some of these results are doubtful; see the notes after them.", "structure": {"cell": {"a": 3.362, "b": 17.85, "c": 6.875}, "sites": [["Au", "4a", 0, 0.0356, 0], ["Au", "4a", 0, 0.1771, 0.4011], ["Au", "4a", 0, 0.3298, 0.5458], ["Au", "4a", 0, 0.4137, 0.1761], ["Ga", "4a", 0, 0.2098, 0.7709], ["Ga", "4a", 0, 0.4405, 0.8035]], "relaxed_in": "r²SCAN", "starting_structure": "a measured one from the Crystallography Open Database"}, "values": {"seebeck_coefficient_microvolt_per_K": null}, "ground_state": {"method": "r²SCAN", "program": "dft", "energy_above_hull_meV_per_atom": 20, "magnetic_order": "none"}, "notes_on_the_results": {"notes": ["The interpolation misses further points by about 15 meV, which is more than our check allows. So the figures are only a guide, and aren't counted as this crystal's values.", "The bands are r²SCAN's, corrected by a fit to HSE06's own levels at 66 k-points. Near the edges the fit misses a point that is left out of it by about 18 meV, on average.", "The bands have an overlap of 1.64 eV, against an overlap of 1.34 eV in r²SCAN with spin–orbit coupling. A narrow gap or an overlap can change much with the method, and these results with it.", "Within 0.3 eV of their top, the valence bands have maxima at a point near k = (0.23, 0.01, 0.43) (4 valleys, in one spin–orbit branch), at a point near k = (0.22, 0, 0.5) (2 valleys, in one spin–orbit branch, 0.11 eV lower) and at a point near k = (0.22, 0, 0.5) (2 valleys, in one spin–orbit branch, 0.16 eV lower). Here k is in the reciprocal axes of the conventional cell. Near the valence band's top the fit misses one of HSE06's own levels by 32 meV, so a valley there may be only the fit's, and the holes' masses and coefficients may be well off. Valleys with a barrier of under 15 meV between them count as one. Where the coupling parts the spins, a valley that is named for a point may lie beside it.", "BoltzTraP2 interpolated the bands from 821 k-points that symmetry leaves distinct, and misses further points in and around the overlap by about 15 meV.", "If the real crystal has a gap, even HSE06 may leave it too narrow or closed, since the structure was relaxed without one, which can move the bonds that set it.", "The undoped crystal's own electrons and holes change the coefficient by 10 μV/K or more up to 10²¹ per cm³ at 300 K, up to 10²¹ at 600 K and up to 10²¹ at 900 K, and the second set's often at heavier doping and lower temperature too. Those values hang on the overlap, and on giving electrons and holes the same relaxation time.", "The undoped values hang on the overlap, and the coefficient above all on the assumption that electrons and holes have the same relaxation time.", "The highest power factor is sought among the dopings of 10¹⁷ to 10²¹ per cm³ that give the coefficient the carriers' own sign, and leave the Fermi level within 0.5 eV of the overlap. At 300, 600 and 900 K it is still rising at one of those limits. At 300, 600 and 900 K its coefficient is under 100 μV/K in size, so the carriers' own conduction of heat would leave a poor thermoelectric.", "The remaining notes are on the crystal's structure and ground state.", "Another structure of this formula, one from Alexandria in space group P2_1/m, lies 18 meV per atom below the crystal."]}, "run_times": {"this_property": ["r²SCAN+SOC single point with band energies, 17 runs (12 atoms, 288 k-points): from 44 s (bands at 12 k-points) to 89 s (bands at 66 k-points) on 16 vCPUs (AMD EPYC), summing to 20 min.", "Gaussian-process model of a hybrid's correction to the bands, 5 runs: 2 s each on 4 vCPUs (AMD EPYC), summing to 10 s.", "HSE06+SOC single point with band energies, 9 runs (12 atoms, 36 k-points, bands at 6 k-points, light settings): 2.0 to 4.0 min each on 32 vCPUs, summing to 21 min.", "BoltzTraP2, band interpolation and Boltzmann transport (12 atoms, 26 bands, 821 irreducible k-points): 55 s on 4 vCPUs (AMD EPYC).", "BoltzTraP2, band interpolation and search for valleys (12 atoms, 26 bands, 821 irreducible k-points): 36 s on 4 vCPUs (AMD EPYC).", "Together these used 17 vCPU-hours."]}}